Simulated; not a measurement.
{"formula": "K3NaSn2O6", "space_group": "C2/m", "property": "relaxed structure and formation energy", "method": {"name": "r²SCAN", "program": "dft", "known_error": "On oxides and halides in our tests, it missed measured formation enthalpies by 0.07 eV per atom and volumes by 1% on average. Its competing phases and elements may have used any of our builds. Put on one zero, their energies agreed within 0.13 meV per atom in nine of ten, but about one magnetic run in fifty ended in another state."}, "notes": ["A learned potential took the relaxation's first steps, and DFT finished it. No distortion of lower symmetry was looked for, except any that an order of spins or orbitals brings, so the crystal may be unstable against one.", "The values with spin–orbit coupling rest on a further run, with no atom moved. All the others leave it out.", "The hull is built from a list of measured and predicted phases of these elements, in the same method. Most of those were relaxed by a learned potential and then loosely by DFT, which in a few left the potential's cell as it was.", "A label such as K1 counts that element's sites, in the structure's order.", "The formation energy is relative to bcc K, bcc Na, grey Sn and O₂ molecules.", "Our list of phases has no other structure of this formula, so none was compared.", "The gap in r²SCAN is typically 20 to 30% too narrow, by our tests."], "values": {"formation_energy_eV_per_atom": -1.844, "energy_above_hull_meV_per_atom": 0, "cohesive_energy_eV_per_atom": 4.11, "band_gap_eV": 3.35, "gap_is_direct": false, "least_direct_gap_eV": 3.53, "density_g_per_cm3": 4.64, "volume_Å3_per_atom": 14.14, "magnetic_order": "none", "formation_energy_with_spin_orbit_eV_per_atom": -1.84, "band_gap_with_spin_orbit_eV": 3.35, "least_direct_gap_with_spin_orbit_eV": 3.53, "dimensions_of_bonding": 3, "is_polar": false, "nearest_neighbours_Å": {"Sn–O": 2.12, "Na–O": 2.37, "K–O": 2.57}, "neighbours": {"K1": "6 O (2 at 2.57 and 4 at 2.77 Å)", "K2": "6 O (2 at 2.60, 2 at 2.72 and 2 at 2.79 Å)", "Na": "6 O (2 at 2.37 and 4 at 2.40 Å) [NaO₆ octahedron, angles 81 to 99°]", "Sn": "6 O at 2.12 Å [SnO₆ octahedron, angles 79 to 94°]", "O1": "2 Sn at 2.12 Å (101° apart), 1 Na at 2.37 Å and 3 K (1 at 2.57 and 2 at 2.72 Å)", "O2": "2 Sn at 2.12 Å (101° apart), 1 Na at 2.40 Å and 3 K (1 at 2.60, 1 at 2.77 and 1 at 2.79 Å)"}, "shortest_distances_of_other_pairs_Å": {"K–K": 3.05, "Sn–Sn": 3.26, "Na–Sn": 3.26, "K–Na": 3.55, "K–Sn": 3.6}, "lowest_mixture_of_other_formulas": [{"formula": "K2SnO3", "space_group": "Pnma", "share_of_atoms": 0.75, "formation_energy_eV_per_atom": -1.781, "structure_is_from": "the Materials Project"}, {"formula": "Na2SnO3", "space_group": "C2/m", "share_of_atoms": 0.25, "formation_energy_eV_per_atom": -1.925, "structure_is_from": "the Materials Project"}], "energy_above_that_mixture_meV_per_atom": -26}, "structure": {"cell": {"a": 5.656, "b": 9.799, "c": 6.407, "beta": 107.14}, "sites": [["K", "2a", 0, 0, 0], ["K", "4g", 0, 0.3442, 0], ["Na", "2d", 0, 0.5, 0.5], ["Sn", "4h", 0, 0.167, 0.5], ["O", "4i", 0.1916, 0, 0.6829], ["O", "8j", 0.2488, 0.3138, 0.6868]], "relaxed_in": "r²SCAN", "before_relaxation": {"source": "a calculated one from the Open Quantum Materials Database", "space_group": "C2/m", "cell": {"a": 5.68, "b": 9.844, "c": 6.362, "beta": 107.3}, "sites": [["K", "2a", 0, 0, 0], ["K", "4g", 0, 0.3447, 0], ["Na", "2d", 0, 0.5, 0.5], ["Sn", "4h", 0, 0.1675, 0.5], ["O", "4i", 0.1954, 0, 0.6855], ["O", "8j", 0.2487, 0.3153, 0.6905]]}}, "notes_on_the_results": {"notes": ["Through its 6 O, Na shares edges with 6 Sn. Through its 6 O, Sn shares edges with 3 Na and 3 Sn. That count leaves out K.", "The relaxed crystal is itself among the listed phases, one from OQMD.", "No moments survive from a start with parallel spins.", "The band gap is indirect, from a point near k = (0.25, 1, 0.25) to Γ. The least direct gap lies at Γ. Here k is in the reciprocal axes of the conventional cell."]}, "run_times": {"relaxation_and_ground_state": ["The learned potential PET-MAD, first guess at the structure, which DFT may not use (12 atoms): 12 s on 4 vCPUs (AMD EPYC).", "r²SCAN single point, 3 runs (12 atoms): from 9 s (40 k-points) to 25 s (240 k-points) on 4 vCPUs (Intel Xeon), summing to 53 s.", "r²SCAN relaxation (12 atoms, 63 k-points, 5 steps): 14 s on 4 vCPUs (Intel Xeon).", "r²SCAN single point with band energies (12 atoms, 4×4×4 k-mesh, bands at 126 k-points): 28 s on 16 vCPUs (Intel Xeon).", "r²SCAN single point with band energies, 2 runs (12 atoms, 4×4×4 k-mesh, bands at 15 k-points): 16 to 17 s each on 4 vCPUs (Intel Xeon).", "r²SCAN+SOC single point with band energies (12 atoms, 40 k-points, bands at 13 k-points): 17 s on 16 vCPUs (Intel Xeon).", "Together these used 19 vCPU-minutes."]}}